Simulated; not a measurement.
{"formula": "CrMnRuSn", "space_group": "F-43m", "property": "magnetic ground state among collinear orders", "method": {"name": "r²SCAN", "program": "dft", "known_error": "On metals of V to Ni other than oxides and halides in our tests, it told rightly whether a magnet has a net moment or is an antiferromagnet in 82 of 96, made strong magnets' net moments 14% too large on average, and gave moments to 13 of 22 that have no magnetic order. Its competing phases and elements may have used any of our builds. Put on one zero, their energies agreed within 0.13 meV per atom in nine of ten, but about one magnetic run in fifty ended in another state."}, "notes": ["The moments are spins alone, and a site's is that within a sphere whose radius is about 0.4 of its atom's shortest bond.", "The values with spin–orbit coupling rest on a further run, with no atom moved and the spins started along c. All the others leave it out.", "The polarisation is averaged over about 0.1 eV.", "Moments that are too large can reverse the polarisation's sign, as they do in iron.", "In our tests r²SCAN made most magnetic metals' net moments too large, a few by over half. A weak moment can be several times too large, and even a large one may not be real."], "caution": "Some of these results are doubtful; see the notes after them.", "structure": {"cell": {"a": 6.272}, "sites": [["Cr", "4a", 0, 0, 0], ["Mn", "4c", 0.25, 0.25, 0.25], ["Ru", "4b", 0.5, 0.5, 0.5], ["Sn", "4d", 0.75, 0.75, 0.75]], "relaxed_in": "r²SCAN", "starting_structure": "a calculated one from the Alexandria database"}, "values": {"magnetic_order": "ferrimagnetic", "kind_of_order_is_decided_in_this_method": true, "net_moment_μB_per_formula_unit": 1.06, "magnetisation_T": 0.2, "site_moments_μB": {"Cr": -3.12, "Mn": 3.87, "Ru": 0.37, "Sn": 0.04}, "spin_polarisation_at_fermi_level_percent": 84, "with_spin_orbit": {"sizes_of_spin_moments_μB": {"Cr": 3.12, "Mn": 3.86, "Ru": 0.36}, "net_spin_moment_μB_per_formula_unit": 1.05}, "without_it_on_the_same_k_points": {"sizes_of_spin_moments_μB": {"Cr": 3.12, "Mn": 3.86, "Ru": 0.37}, "net_spin_moment_μB_per_formula_unit": 1.05}, "list_of_orders": [{"order": "the ground state's order (spins opposed in all of the Cr–Mn pairs at 2.74 Å, none of the Cr–Cr pairs at 4.47 Å and none of the Mn–Mn pairs at 4.47 Å)", "energy_meV_per_magnetic_atom": -276}, {"order": "spins opposed in half of the Cr–Mn pairs at 2.74 Å, none of the Cr–Cr pairs at 4.47 Å and 2/3 of the Mn–Mn pairs at 4.47 Å", "energy_meV_per_magnetic_atom": -137}, {"order": "spins opposed in 3/4 of the Cr–Mn pairs at 2.74 Å, half of the Cr–Cr pairs at 4.47 Å and half of the Mn–Mn pairs at 4.47 Å", "energy_meV_per_magnetic_atom": -136}, {"order": "parallel spins", "energy_meV_per_magnetic_atom": 0}]}, "ground_state": {"method": "r²SCAN", "program": "dft", "energy_above_hull_meV_per_atom": 0}, "notes_on_the_results": {"notes": ["By their coarse meshes of k-points, the list's energies can be several meV off.", "Spins are opposed in all of the Cr–Mn pairs at 2.72 Å.", "This is the lowest state found from seven collinear starts. The list's distances and energies, per Cr or Mn atom, are from rougher runs with fewer k-points, on the structure relaxed from parallel spins. With the two compared states relaxed and with the full k-points, this state lies 283 meV per Cr or Mn atom below parallel spins. The list leaves out further states, from −126 up."]}}